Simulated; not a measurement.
{"formula": "Tl5ICl4", "space_group": "C2/m", "property": "electric field gradients and quadrupole couplings", "method": {"name": "r²SCAN+rVV10", "program": "dft", "known_error": "In our tests on 74 crystals, 83 quadrupole couplings of various elements lay typically 10% from the measured ones, and within 25% four times in five, though small ones can be far off."}, "notes": ["The gradients are for atoms at rest. Vzz is the tensor's principal value of largest size. A coupling is the size of eQVzz/h, for the isotope's tabulated quadrupole moment Q (Stone, IAEA, INDC(NDS)-0833, 2021). A site's number counts its element's sites in the structure's order.", "Spin–orbit coupling is left out, which can move the gradients at and beside Tl and I. In our tests it moved some heavy elements' by next to nothing, and Bi's in Bi₂Se₃ by over half.", "We haven't compared a gradient at Tl1, Tl2 and Tl3 with measurement, so the known error doesn't cover it.", "The remaining notes are on the crystal's structure and ground state.", "Without spin–orbit coupling, the gap in r²SCAN+rVV10 of a halide of Tl or Pb is typically about 10% too narrow.", "With spin–orbit coupling a gap in r²SCAN+rVV10 is usually too narrow, so it needn't be nearer the real one than the gap without."], "structure": {"cell": {"a": 14.816, "b": 4.636, "c": 11.1, "beta": 118.72}, "sites": [["Tl", "2a", 0, 0, 0], ["Tl", "4i", 0.2045, 0, 0.8266], ["Tl", "4i", 0.378, 0, 0.6041], ["I", "2c", 0, 0, 0.5], ["Cl", "4i", 0.2087, 0, 0.2797], ["Cl", "4i", 0.4206, 0, 0.1216]], "relaxed_in": "r²SCAN+rVV10", "starting_structure": "a calculated one from the Alexandria database"}, "values": {"sites": {"Tl1": {"Vzz_1e21_V_per_m2": 2.33, "asymmetry": 0.15}, "Tl2": {"Vzz_1e21_V_per_m2": 2.31, "asymmetry": 0.38}, "Tl3": {"Vzz_1e21_V_per_m2": -1.32, "asymmetry": 0.3}, "I": {"Vzz_1e21_V_per_m2": -4.81, "asymmetry": 0.48, "isotope": "127I", "quadrupole_coupling_size_MHz": 80.1, "highest_NQR_line_MHz": 23.1}, "Cl1": {"Vzz_1e21_V_per_m2": -1.11, "asymmetry": 0.52, "Vzz_axis": "at 73° to its shortest bond (to Tl)", "isotope": "35Cl", "quadrupole_coupling_size_MHz": 2.19, "highest_NQR_line_MHz": 1.14}, "Cl2": {"Vzz_1e21_V_per_m2": -0.99, "asymmetry": 0.44, "Vzz_axis": "at 74° to its shortest bond (to Tl)", "isotope": "35Cl", "quadrupole_coupling_size_MHz": 1.95, "highest_NQR_line_MHz": 1.01}}}, "ground_state": {"method": "r²SCAN+rVV10", "program": "dft", "energy_above_hull_meV_per_atom": 37, "magnetic_order": "none"}, "notes_on_the_results": {"notes": ["By Löwdin's projections, Cl1's p orbital along the axis of Vzz holds 1.83 electrons, and the two across it 1.80 each on average; Cl2's p orbital along the axis of Vzz holds 1.83 electrons, and the two across it 1.80 each on average. These counts move charge from anions to cations, so they compare only between sites with like neighbours, and to about 0.03 electron. In our tests an imbalance of under 0.2 electron followed the gradient poorly."]}, "run_times": {"this_property": ["r²SCAN+rVV10 single point with electric field gradients (10 atoms, 120 k-points): 11 s on 16 vCPUs (Intel Xeon).", "r²SCAN+rVV10 single point (10 atoms, 120 k-points): 13 s on 16 vCPUs (Intel Xeon).", "Together these used 6.4 vCPU-minutes."]}}